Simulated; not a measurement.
{"formula": "MnSbF2", "space_group": "R-3m", "property": "plasma frequency and Fermi velocity", "method": {"name": "r²SCAN+U+rVV10 (U = 1.7 eV on Mn)", "program": "The DFT code and BoltzTraP2 26.3.1", "known_error": "In our tests on 28 metals, its plasma frequencies missed the measured ones by 13% in the median and were mostly too high, most of all in the magnets Fe and FeSn, at 1.7 and 2.6 times the measured."}, "notes": ["BoltzTraP2 interpolated the bands from 14730 irreducible k-points. The sums over the Fermi surface are at 300 K, without spin–orbit coupling. The plasma frequency is Drude's, unscreened. All electrons are taken to have one mean free path λ, which isn't calculated. Correlations that make electrons heavier are left out.", "These figures depend on the U, and this method can leave a real Mott insulator metallic.", "These are the figures of the magnetic order that is given, and can change much with that order.", "The remaining notes are on the crystal's structure and ground state.", "r²SCAN+U+rVV10 can choose the wrong magnetic order, or give one to a crystal that really has none."], "caution": "Some of these results are doubtful; see the notes after them.", "values": {"plasma_frequency_eV": 6.38, "rms_fermi_velocity_1e5_m_per_s": 11.7, "resistivity_times_mean_free_path_1e-16_ohm_m2": 15.7, "lowest_plasma_frequency_eV": 0.19, "highest_plasma_frequency_eV": 7.82, "resistivity_times_mean_free_path_along_best_axis_1e-16_ohm_m2": 10.5, "resistivity_times_mean_free_path_along_worst_axis_1e-16_ohm_m2": null, "spin_polarisation_of_current_percent": 0}, "structure": {"cell": {"a": 3.224, "c": 26.489}, "sites": [["Mn", "3a", 0, 0, 0], ["Sb", "3b", 0, 0, 0.5], ["F", "6c", 0, 0, 0.3709]], "relaxed_in": "r²SCAN+U+rVV10 (U = 1.7 eV on Mn)", "starting_structure": "a calculated one from the Alexandria database"}, "ground_state": {"method": "r²SCAN+U+rVV10", "program": "dft", "energy_above_hull_meV_per_atom": 315, "magnetic_order": "ferromagnetic", "kind_of_order_is_decided_in_this_method": false}, "notes_on_the_results": {"notes": ["The plasma frequency is 7.82 eV in the ab plane and 0.19 along c, with a root mean square of 6.38.", "The resistivity times λ is 10.5 × 10⁻¹⁶ Ω m² in the ab plane and 9100 along c, with a harmonic mean of 15.7. A product of over 999 isn't given as a value, since it is only rough, and the k-mesh's noise can make it far too low.", "The mean plasma frequency is 4.52 eV for the majority spin and 4.50 eV for the minority spin, which add in squares. In these sums the two spins have 0.11 and 0.11 states per eV and atom, with root-mean-square velocities of 11.8 and 11.6 × 10⁵ m/s. With one relaxation time, the current's spin polarisation is 0%.", "A plasma frequency under 0.2 eV may be mostly the k-mesh's noise.", "The remaining notes are on the crystal's structure and ground state.", "The magnetic order is undecided, since the lowest states are too close to rank with confidence.", "The crystal comes out as a metal with its U, which suits insulators: a U favours moments, and an order of charges or orbitals that would open a gap can be missed."]}, "run_times": {"this_property": ["r²SCAN+U+rVV10 single point with band energies, 28 runs (4 atoms, 6,272 k-points, spin-polarised): from 17 s to 32 s (both of those: bands at 1,227 k-points) on 16 vCPUs (AMD EPYC), summing to 12 min.", "BoltzTraP2, band interpolation and Boltzmann transport, 4 runs (4 atoms, 4 bands): from 9 s (111 irreducible k-points) to 28 s (1,914 irreducible k-points) on 4 vCPUs (AMD EPYC), summing to 56 s.", "BoltzTraP2, band interpolation and Boltzmann transport, 2 runs (4 atoms, 4 bands): 2.3 min (6,272 irreducible k-points) and 19 min (14,730 irreducible k-points) on 32 vCPUs.", "Together these used 15 vCPU-hours."]}}